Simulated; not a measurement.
{"formula": "Ti2AlN", "space_group": "P6_3/mmc", "property": "sound speeds, the Debye temperature, and rough estimates of the thermal conductivity", "method": {"name": "Christoffel's equation for sound, starting from the crystal as relaxed in BEEF-vdW", "program": "VASP 6.6.1", "run_in": "BEEF-vdW", "by_quantity": ["Debye temperature, longitudinal speed of sound, transverse speed of sound: BEEF-vdW, from the elastic constants"], "in_general": "The elastic constants, from strained cells in the ground state's own method, give the speeds and the Debye temperature. Cahill's model gives the conductivity of a glass, and Slack's formula a rough one for the crystal, with no scattering calculated and the anharmonicity guessed from Poisson's ratio. In our test on 51 measured crystals, with r²SCAN's elastic constants, Slack's was typically off by a factor of 2.6, either way. The ground state's own program gives the stresses. Our own scripts fit the elastic constants to them, and apply the published formulas."}, "values": {"longitudinal_sound_speed_of_a_polycrystal_in_km/s": 8.57, "shear_sound_speed_of_a_polycrystal_in_km/s": 5.27, "Debye_mean_of_the_sound_speeds_in_km/s": 5.81, "highest_sound_speed_in_any_direction_in_km/s": 8.7, "lowest_sound_speed_in_any_direction_in_km/s": 4.94, "acoustic_impedance_of_a_polycrystal_in_MRayl": 36.8, "Debye_temperature_from_the_elastic_constants_in_K": 731, "least_lattice_thermal_conductivity_at_300_K_by_Cahill's_model_in_W/(m_K)": 1.4, "lattice_thermal_conductivity_at_300_K_by_Slack's_formula_in_W/(m_K)": null}, "structure": {"cell": {"a": 2.991, "c": 13.645}, "sites": [["Ti", "4f", "1/3", "2/3", 0.5858], ["Al", "2c", "1/3", "2/3", 0.25], ["N", "2a", 0, 0, 0]], "relaxed_in": "BEEF-vdW", "starting_structure": "a calculated one from the Materials Project"}, "notes_on_the_results": {"notes": ["Sound, from the elastic constants by VASP's BEEF-vdW: in a polycrystal 8.57 km/s lengthwise and 5.27 in shear, from a bulk modulus of 157 GPa, a shear modulus of 119 GPa and a density of 4.30 g/cm³. Its acoustic impedance is 36.8 MRayl.", "The three waves' speeds in km/s are 8.50, 5.46 and 5.31 along a; 8.22, 5.46 and 5.46 along c. Over all directions they range from 4.94 to 8.70.", "Debye temperature: 731 K, from a mean speed of 5.81 km/s, which is over the single crystal's directions and weights the slowest waves most.", "Cahill's model gives 1.40 W/(m K) at 300 K for the conductivity that its lattice would have as a glass, which is roughly the least that it could have.", "In BEEF-vdW it is a metal, whose electrons carry and scatter heat, so Slack's estimate is left out."]}, "run_times": {"this_calculation": ["The learned potential PET-OMat, finite-difference Hessian to precondition DFT's relaxation, 4 runs (8 atoms): 9 to 10 s each on 4 vCPUs (Intel Xeon), summing to 37 s.", "VASP, BEEF-vdW relaxation in a fixed cell for the elastic constants, 4 runs (8 atoms, 2,645 k-points, 3 steps): 7.0 to 25 min each on 16 vCPUs (AMD EPYC), summing to 72 min.", "Together these used 19 vCPU-hours."]}}